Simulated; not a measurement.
{"formula": "Cs2MgNp2Se6", "space_group": "C2/m", "property": "effective masses", "method": {"name": "r²SCAN+rVV10 without spin–orbit coupling or phonons, as the bare bands' conductivity masses, averaged over each edge's carriers at 300 K", "program": "The DFT code and BoltzTraP2 26.3.1"}, "notes": ["A carrier's mass is the harmonic mean over directions.", "The distance to the next band is the least at one k-point, among the states within 0.1 eV of the edge.", "The masses are averaged over magnetic domains.", "The moments are held in their order, which a real crystal may have lost at 300 K. Another order, even of nearly the same energy, can halve or double a heavy mass.", "Values are capped at 50 mₑ. A heavier mass is only rough, and the interpolation's noise can make it far too light.", "In reality an actinide's 5f bands are much changed by spin–orbit coupling and by correlation, which are left out, so the figures for any edge that is made of them are only a rough guide.", "The remaining notes are on the crystal's structure and ground state.", "A partly filled 5f shell has several states in r²SCAN, and a calculation can end in one that is up to 0.1 eV per atom above the lowest, with another gap and another ranking of the magnetic orders.", "The ground state's moments on neptunium are the spins alone, without the orbital moments that spin–orbit coupling brings. The real moments on neptunium, and their order, may be quite different, or they may vanish.", "r²SCAN puts the filled 5f levels of neptunium too high and the empty ones too low, so the real gap may be much wider than r²SCAN's.", "r²SCAN+rVV10 can choose the wrong magnetic order, or give one to a crystal that really has none."], "caution": "Some of these results are doubtful; see the notes after them.", "structure": {"cell": {"a": 7.129, "b": 12.297, "c": 8.79, "beta": 105.46}, "sites": [["Cs", "4g", 0, 0.1657, 0], ["Mg", "2c", 0, 0, 0.5], ["Np", "4h", 0, 0.3332, 0.5], ["Se", "4i", 0.2717, 0, 0.3194], ["Se", "8j", 0.226, 0.1653, 0.6813]], "relaxed_in": "r²SCAN+rVV10", "starting_structure": "a calculated one from the Alexandria database"}, "values": {"electron_mass_mₑ": 32, "electron_masses_by_direction_mₑ": {"along a": 18, "along b": 32, "normal to the ab plane": "over 50"}, "electron_density_of_states_mass_mₑ": 15, "effective_density_of_conduction_states_at_300_K_per_cm3": 1.4e+21, "distance_to_the_next_conduction_band_of_its_spin_eV": 0.02, "hole_mass_mₑ": 10, "hole_masses_by_direction_mₑ": {"along b": 5.6, "at 4° from a": 11, "at 4° from the normal to the ab plane": 37}, "hole_density_of_states_mass_mₑ": 8.3, "effective_density_of_valence_states_at_300_K_per_cm3": 6e+20, "distance_to_the_next_valence_band_of_its_spin_eV": 0.0}, "ground_state": {"method": "r²SCAN+rVV10", "program": "dft", "energy_above_hull_meV_per_atom": 24, "magnetic_order": "antiferromagnetic"}, "notes_on_the_results": {"notes": ["Electrons: 17.5 mₑ along a, 31.5 along b and 290 normal to the ab plane, with a harmonic mean of 32.4. Their density-of-states mass, with all bands and valleys, is 14.9 mₑ. At the edge's own wavevector, the next band of its spin lies 0.14 eV higher. Among the states within 0.1 eV of the edge, that vertical distance falls to about 0.02 eV.", "The gap of these bands, 1.22 eV, is well under HSE06's, 2.34, so their edges may be other states than the real ones, or have other shapes.", "The magnetic cell is twice as large as the crystal's primitive cell. That folds the bands, so the next band can be the same one, brought from another wavevector."], "on_the_method": {"known_error": "We have no test on magnets or on bands as narrow as its electrons' and holes', whose masses depend strongly on the functional, and whose real carriers often hop as small polarons."}}, "run_times": {"this_property": ["r²SCAN+rVV10 single point with band energies, 6 runs (22 atoms, 140 k-points, spin-polarised): from 7.1 min (bands at 43 k-points) to 31 min (bands at 2 k-points) on 32 vCPUs (Intel Xeon), summing to 2.2 h.", "BoltzTraP2, band interpolation and Boltzmann transport (22 atoms, 26 bands, 290 irreducible k-points): 4 s on 4 vCPUs (AMD EPYC).", "Together these used 71 vCPU-hours."]}}